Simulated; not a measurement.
{"material": "amorphous SiO₂/largely crystalline HfO₂ with an oxide layer of 50% Sr and 50% Zr, at 10.9×10¹⁴ cations/cm²", "family": "thinner and thicker dipole layers between amorphous silica and largely crystalline hafnia", "design": {"dopant": "Zr", "codopant": "Sr", "share": 50, "cations": 12}, "added_cations_1e14_per_cm2": {"Sr": 5.44, "Zr": 5.44}, "method": "Learned potentials made this structure. NEP89 quenched the two films, and PET-MAD relaxed them, and then, with every mass set to 25 u, melted the middle of the stack at 5000 K, held it at 3200 K for 4.5 ps, cooled it to 1400 K in 9 ps and then to 100 K, and relaxed it. r²SCAN at 500 eV (PAW, Γ point, dipole correction) then relaxed it for up to 12 steps, towards 0.12 eV/Å. Atoms tagged 0 stayed where the potentials put them, and those tagged 2 moved as one body. The undoped stacks' and crystalline oxides' values were calculated beforehand in the DFT code, with the same PAW files. A threshold shift is the vacuum step of a blank, which is the same stack with a layer of HfO₂, less this stack's. The blank's layer has as many cations as this one. What HSE06 adds to the blank is taken from a blank with eight. No cell was tested for whether bonds still join the silica to the hafnia.", "check_against_measurements": "At this dose the method failed its check. With La, Al and Y, mean shifts from the blank were 0.37 V off, where predicting no shift gives 0.29, though the three came out in the measured order. From the stack with no layer, which wasn't the check's zero, they were 0.20 V off. The measured values were interpolated or scaled from other doses, and the other elements and quantities are unchecked at this one. Measured with Sr alone, in other stacks: the most negative of five caps of unknown dose (Kirsch et al., Applied Physics Letters, 2008), whose shifts were 0.25 to 0.6 V in size (Sivasubramani et al., VLSI Symposium 2007). No measured shift was compared for Zr.", "limits": "There is no silicon channel, gate metal or fixed charge, and the layer was put at the interface by hand. The potentials have no explicit long-range electrostatics. PET-MAD's energies favour large dipoles more than r²SCAN's do, so it probably exaggerates differences between layers. The slab's free faces can set its gap. The melt's height is fixed by an assumed volume for each oxide, which the added thickness mostly repeats.", "note": "This is one small glass. Its step scatters from glass to glass by 0.6 to 1.2 V, depending on the layer, so only the mean of many is a prediction. A state's shares are as the DFT code divides it among the atoms, and another division would give other shares.", "zero_of_the_shifts": "The blank only adds HfO₂ to HfO₂, which should shift nothing, yet its vacuum step lies 0.41 ± 0.05 V from that of the stack with no layer, for an unknown cause. So the zero of these shifts is unsure by about that much, and those from the blank were mostly more negative than the measured ones.", "threshold_shift_of_all_cells_V": {"mean": -0.906, "standard_error": 0.074, "cells": 127, "mean_from_the_stack_with_no_layer": -0.501}, "r2SCAN": {"vacuum_step_hafnia_less_silica_eV": -0.081, "slab_gap_eV": 3.85, "highest_filled_state_shares": {"Si": 0.0, "O": 0.94, "Hf": 0.03, "Zr": 0.02, "Sr": 0.0}, "lowest_empty_state_shares": {"Si": 0.31, "O": 0.62, "Hf": 0.0, "Zr": 0.01, "Sr": 0.06}, "threshold_shift_V": -1.348, "largest_force_left_eV_per_angstrom": 0.248, "dopants": {"Sr": {"effective_coordination_number": 5.35, "oxygen_bond_angstrom": 2.535, "share_of_its_oxygens_on_Si": 0.43, "share_of_its_oxygens_on_Hf": 0.46}, "Zr": {"effective_coordination_number": 5.07, "oxygen_bond_angstrom": 2.076, "share_of_its_oxygens_on_Si": 0.37, "share_of_its_oxygens_on_Hf": 0.48}}, "Si_O_Si_bridges": 41, "oxygens_on_one_Si": 14, "O_O_bonds": 0}, "structure_from_the_learned_potentials": {"cell_angstrom": [10.5, 10.5, 31.0], "elements": "Si Si O O O Si O Si Si O O Si O O Si O O O O O O Si O O Si Si Si Si O O O Si O O O O Si O Si O O O O O Si O O O Si O O Si O Si O O Si O O O Si O Si O O O O O Si O Si O O O O Hf O Hf O Hf O O Hf O Hf Hf O O Hf O O O Hf O Hf O Hf O O O Hf O Hf O Hf Hf O Hf O O O O O O O O O O O O Hf O O O O Hf Hf O O Hf O O O Hf Hf Hf O Hf O O Hf O O O Zr O O O O O Zr O Sr O O Zr O O Zr O Sr O O Sr Zr O Sr Zr Sr O O O O Sr", "tags": "011011000100011110110110101111011001110111111100100100111010000011000100212111112222122221121212211111221112212111212121221212121222212221112211111111111111111111111111111111", "positions_angstrom": [[5.265, 9.789, 6.498], [7.589, 5.759, 9.574], [1.166, 6.237, 13.752], [4.364, 3.748, 6.903], [1.034, 6.326, 10.434], [10.311, 2.811, 12.677], [2.082, 4.79, 7.554], [4.171, 7.804, 8.512], [0.012, 1.104, 7.225], [3.477, 0.552, 12.995], [4.382, 6.175, 8.231], [0.307, 8.926, 6.234], [2.952, 1.602, 7.708], [6.402, 0.805, 12.437], [8.886, 9.238, 11.293], [3.106, 3.103, 12.344], [6.552, 6.647, 10.469], [5.263, 8.869, 7.876], [8.816, 5.541, 10.66], [9.986, 9.446, 12.454], [6.665, 4.502, 9.024], [2.51, 6.884, 10.929], [1.797, 2.942, 9.419], [0.81, 10.486, 6.337], [10.112, 9.34, 14.091], [8.231, 9.89, 6.47], [1.941, 7.626, 13.647], [6.654, 7.184, 12.028], [10.27, 3.416, 14.197], [3.316, 5.538, 11.225], [0.596, 0.721, 8.723], [5.68, 2.808, 16.671], [8.874, 2.096, 12.514], [3.448, 6.298, 5.862], [4.139, 8.991, 5.572], [7.594, 8.5, 11.911], [2.584, 1.568, 12.09], [7.341, 2.46, 10.506], [2.056, 1.378, 9.041], [2.26, 7.98, 12.076], [9.393, 8.354, 10.028], [1.171, 8.907, 14.355], [8.394, 0.177, 10.774], [4.179, 3.525, 16.691], [10.393, 5.137, 10.498], [1.002, 1.694, 12.462], [1.498, 8.148, 5.442], [10.365, 4.466, 9.03], [7.68, 1.362, 11.662], [6.758, 9.815, 5.812], [2.825, 8.132, 7.653], [6.111, 3.288, 9.933], [8.307, 6.558, 8.323], [2.994, 7.885, 6.045], [3.585, 7.877, 10.021], [2.747, 0.902, 10.495], [4.085, 4.421, 12.122], [8.932, 0.849, 6.862], [9.755, 0.207, 14.924], [9.318, 9.075, 5.544], [3.603, 5.219, 7.123], [0.397, 2.699, 7.115], [4.455, 2.186, 7.51], [5.073, 0.924, 6.673], [5.268, 3.857, 11.174], [0.129, 4.077, 11.697], [5.297, 2.321, 8.909], [10.45, 8.149, 7.652], [1.056, 3.74, 8.223], [5.211, 7.713, 12.515], [9.045, 8.014, 8.481], [8.076, 9.159, 7.903], [2.074, 5.606, 25.498], [7.463, 6.659, 19.487], [9.07, 5.606, 25.494], [9.082, 8.139, 19.813], [7.575, 9.505, 19.722], [4.019, 5.823, 21.549], [0.66, 1.864, 19.587], [7.336, 0.223, 21.381], [9.063, 2.797, 25.554], [2.068, 0.356, 25.504], [0.321, 1.648, 25.132], [0.325, 0.394, 23.548], [9.276, 2.801, 19.262], [9.076, 9.485, 24.034], [9.074, 0.357, 25.506], [0.32, 3.12, 23.746], [3.822, 6.896, 25.13], [9.097, 9.782, 21.975], [9.332, 7.331, 17.934], [5.571, 8.046, 25.557], [7.35, 5.58, 21.281], [5.567, 0.355, 25.49], [2.025, 8.62, 19.831], [7.329, 0.389, 23.548], [2.072, 4.233, 24.027], [9.057, 4.478, 21.975], [1.978, 4.652, 21.848], [0.15, 9.547, 19.951], [3.784, 5.268, 17.87], [1.302, 2.197, 16.161], [9.067, 4.231, 24.028], [7.308, 5.642, 23.548], [0.103, 5.671, 21.491], [3.792, 0.625, 21.344], [8.87, 1.556, 20.797], [5.565, 4.236, 24.03], [2.074, 2.798, 25.555], [9.016, 6.972, 21.472], [2.072, 8.048, 25.556], [5.648, 5.04, 18.498], [2.987, 7.345, 21.044], [3.58, 9.962, 19.721], [7.326, 8.366, 23.745], [5.888, 8.909, 14.938], [5.567, 5.604, 25.509], [5.726, 6.809, 21.51], [3.81, 0.387, 23.543], [7.591, 3.951, 19.764], [5.572, 9.477, 24.027], [5.564, 2.796, 25.555], [4.221, 6.292, 16.18], [3.823, 8.362, 23.737], [2.019, 1.818, 21.708], [3.817, 1.646, 25.124], [0.354, 5.787, 18.107], [3.819, 3.11, 23.729], [5.676, 4.308, 21.808], [7.321, 6.895, 25.132], [0.325, 8.366, 23.735], [0.326, 5.643, 23.543], [7.314, 3.116, 23.735], [0.295, 0.536, 21.337], [0.324, 6.9, 25.126], [2.073, 9.484, 24.029], [3.826, 5.639, 23.546], [2.02, 3.303, 20.242], [2.009, 9.774, 21.774], [3.609, 9.96, 16.146], [7.317, 1.65, 25.126], [9.077, 8.046, 25.558], [3.635, 2.114, 19.807], [9.111, 1.771, 17.577], [5.52, 3.195, 19.855], [5.887, 2.163, 18.158], [3.421, 7.289, 18.426], [3.354, 7.776, 14.45], [5.523, 9.75, 21.874], [9.158, 8.196, 14.642], [7.459, 5.463, 17.65], [5.808, 1.596, 21.071], [2.334, 4.327, 14.98], [0.59, 6.927, 19.854], [1.961, 4.397, 18.242], [5.381, 6.846, 14.561], [1.671, 9.114, 17.84], [4.419, 5.038, 13.565], [2.734, 8.03, 16.594], [7.015, 6.643, 16.103], [5.42, 8.307, 19.76], [1.425, 6.408, 16.558], [3.786, 4.575, 19.971], [2.648, 0.978, 17.764], [9.992, 2.008, 15.818], [5.59, 1.546, 15.597], [9.221, 5.866, 14.393], [4.754, 0.01, 14.703], [7.936, 8.971, 16.432], [6.902, 3.836, 16.386], [7.07, 6.217, 13.249], [0.07, 4.378, 19.892], [9.386, 4.57, 17.459], [4.856, 9.795, 11.318]]}, "structure_after_r2SCAN": {"cell_angstrom": [10.5, 10.5, 31.0], "elements": "Si Si O O O Si O Si Si O O Si O O Si O O O O O O Si O O Si Si Si Si O O O Si O O O O Si O Si O O O O O Si O O O Si O O Si O Si O O Si O O O Si O Si O O O O O Si O Si O O O O Hf O Hf O Hf O O Hf O Hf Hf O O Hf O O O Hf O Hf O Hf O O O Hf O Hf O Hf Hf O Hf O O O O O O O O O O O O Hf O O O O Hf Hf O O Hf O O O Hf Hf Hf O Hf O O Hf O O O Zr O O O O O Zr O Sr O O Zr O O Zr O Sr O O Sr Zr O Sr Zr Sr O O O O Sr", "tags": "011011000100011110110110101111011001110111111100100100111010000011000100212111112222122221121212211111221112212111212121221212121222212221112211111111111111111111111111111111", "positions_angstrom": [[5.265, 9.789, 6.498], [7.588, 5.76, 9.575], [1.145, 6.191, 13.721], [4.364, 3.748, 6.903], [1.064, 6.274, 10.431], [10.319, 2.747, 12.624], [2.082, 4.79, 7.554], [4.171, 7.804, 8.512], [0.012, 1.104, 7.225], [3.427, 0.377, 12.923], [4.382, 6.175, 8.231], [0.307, 8.926, 6.234], [2.952, 1.602, 7.708], [6.433, 0.835, 12.101], [8.917, 9.216, 11.262], [3.162, 2.987, 12.264], [6.551, 6.678, 10.438], [5.263, 8.869, 7.876], [8.817, 5.528, 10.656], [9.98, 9.37, 12.451], [6.665, 4.502, 9.024], [2.546, 6.816, 10.917], [1.807, 2.941, 9.414], [0.81, 10.486, 6.337], [10.064, 9.291, 14.097], [8.231, 9.89, 6.47], [1.907, 7.581, 13.608], [6.644, 7.224, 12.002], [10.27, 3.324, 14.137], [3.369, 5.458, 11.163], [0.596, 0.721, 8.723], [5.468, 2.436, 16.367], [8.888, 2.061, 12.402], [3.448, 6.298, 5.862], [4.139, 8.991, 5.572], [7.567, 8.552, 11.846], [2.597, 1.455, 12.053], [7.507, 2.457, 10.287], [2.056, 1.378, 9.041], [2.267, 7.913, 12.053], [9.422, 8.293, 10.024], [1.146, 8.857, 14.326], [8.554, 0.153, 10.646], [4.04, 3.282, 16.337], [10.394, 5.118, 10.502], [1.02, 1.643, 12.401], [1.498, 8.148, 5.442], [10.365, 4.466, 9.03], [7.773, 1.347, 11.452], [6.758, 9.815, 5.812], [2.825, 8.132, 7.653], [6.184, 3.249, 9.902], [8.307, 6.558, 8.323], [2.994, 7.885, 6.045], [3.598, 7.844, 10.018], [2.763, 0.855, 10.445], [4.13, 4.318, 12.057], [8.932, 0.849, 6.862], [9.66, 0.17, 14.862], [9.318, 9.075, 5.544], [3.603, 5.219, 7.123], [0.397, 2.699, 7.115], [4.455, 2.186, 7.51], [5.073, 0.924, 6.673], [5.376, 3.769, 11.186], [0.152, 4.036, 11.673], [5.297, 2.321, 8.909], [10.45, 8.149, 7.652], [1.056, 3.74, 8.223], [5.211, 7.759, 12.505], [9.045, 8.014, 8.481], [8.076, 9.159, 7.903], [1.955, 4.906, 25.301], [7.442, 6.039, 19.315], [8.95, 4.906, 25.298], [9.004, 7.551, 19.741], [7.484, 8.916, 19.487], [3.919, 5.201, 21.37], [0.512, 1.303, 19.52], [7.209, -0.446, 21.211], [8.944, 2.097, 25.357], [1.949, -0.344, 25.307], [0.201, 0.948, 24.935], [0.205, -0.306, 23.351], [9.109, 2.192, 19.345], [8.957, 8.785, 23.838], [8.955, -0.343, 25.309], [0.201, 2.42, 23.549], [3.702, 6.196, 24.933], [8.95, 9.018, 21.746], [9.301, 6.819, 17.793], [5.452, 7.346, 25.36], [7.238, 4.938, 21.098], [5.448, -0.345, 25.294], [1.925, 7.997, 19.743], [7.21, -0.311, 23.351], [1.953, 3.533, 23.83], [8.964, 3.768, 21.749], [1.845, 3.981, 21.642], [0.06, 8.983, 19.79], [3.648, 4.813, 17.711], [1.068, 1.966, 16.173], [8.948, 3.531, 23.831], [7.188, 4.942, 23.351], [-0.023, 5.04, 21.305], [3.705, 0.009, 21.161], [8.768, 0.901, 20.798], [5.445, 3.536, 23.834], [1.955, 2.098, 25.358], [8.892, 6.302, 21.356], [1.952, 7.348, 25.359], [5.539, 4.578, 18.269], [2.787, 6.675, 20.98], [3.464, 9.351, 19.576], [7.207, 7.666, 23.548], [5.88, 8.617, 15.032], [5.448, 4.904, 25.312], [5.616, 6.173, 21.267], [3.69, -0.313, 23.346], [7.414, 3.342, 19.586], [5.453, 8.777, 23.83], [5.445, 2.096, 25.358], [4.262, 6.095, 16.153], [3.703, 7.662, 23.54], [1.94, 1.158, 21.546], [3.697, 0.946, 24.927], [0.239, 5.252, 17.918], [3.699, 2.41, 23.532], [5.551, 3.655, 21.626], [7.202, 6.195, 24.935], [0.205, 7.666, 23.538], [0.207, 4.943, 23.346], [7.195, 2.416, 23.539], [0.212, -0.088, 21.207], [0.205, 6.2, 24.929], [1.954, 8.784, 23.832], [3.707, 4.939, 23.349], [1.934, 2.714, 20.046], [1.889, 9.109, 21.622], [3.542, 9.548, 16.258], [7.198, 0.95, 24.929], [8.957, 7.346, 25.361], [3.495, 1.517, 19.624], [8.914, 1.389, 17.579], [5.374, 2.605, 19.628], [5.586, 1.743, 17.841], [3.28, 6.793, 18.392], [3.337, 7.676, 14.409], [5.416, 9.095, 21.674], [9.16, 8.104, 14.649], [7.367, 4.963, 17.415], [5.712, 0.942, 20.776], [2.217, 4.053, 14.765], [0.461, 6.35, 19.733], [1.864, 3.872, 18.183], [5.391, 6.634, 14.534], [1.506, 8.553, 17.728], [4.428, 4.94, 13.498], [2.688, 7.591, 16.545], [7.018, 6.273, 15.978], [5.349, 7.7, 19.522], [1.523, 5.821, 16.494], [3.716, 3.994, 19.762], [2.23, 0.422, 17.665], [9.756, 1.996, 15.844], [5.316, 1.196, 15.296], [9.203, 5.752, 14.392], [4.523, -0.491, 14.686], [7.917, 8.698, 16.507], [6.784, 3.372, 16.143], [7.079, 6.198, 13.161], [-0.166, 3.86, 19.602], [9.348, 4.18, 16.886], [4.911, 9.822, 11.211]]}, "run_times": ["melt and quench of 2 cells with the learned potential PET-MAD, 64 runs (174 atoms): 2,868 to 5,263 s each on 4 vCPUs (AMD EPYC, Intel Xeon).", "r²SCAN relaxation, 127 runs (174 atoms): 126 to 1,047 s each on 16 vCPUs (AMD EPYC, Intel Xeon).", "HSE06 single point, 4 runs (174 atoms): 421 to 773 s each on 16 vCPUs (AMD EPYC)."]}